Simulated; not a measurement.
{"formula": "MnInF5", "space_group": "C2/c", "property": "magnetocrystalline anisotropy and orbital moments", "method": {"name": "r²SCAN with spin–orbit coupling, in the projected form, by second variation", "program": "dft", "known_error": "On insulators with first-row d³ or high-spin d⁵ ions in our tests, it missed the measured anisotropy by up to 0.35 meV per magnetic atom. On eight of those in the DFT code, second variation missed by up to 0.13 meV, which was half of that crystal's measured value, and gave the wrong sign for one with a tiny anisotropy. r²SCAN has no unique form for spins that can tilt. On 60 random magnets with small cells, in the DFT code but with older PAW data and coarser k-meshes, the spin–orbit part in its multicollinear form, which we trust less, differed from the projected form's by a median of 21%, and had the other sign for 6. In the projected form, second variation came within 10% of self-consistent runs for 56 of the 58 of those that had both."}, "notes": ["These values belong to the calculated collinear order, which may well not be the real one, and another order would have others.", "The anisotropy is for 0 K, and includes the dipolar energy.", "An element's sites are numbered as they come in the structure.", "The remaining notes are on the crystal's structure and ground state.", "In our tests on five chlorides and bromides, the gap in r²SCAN with a U was up to 1.5 eV too narrow. We have tested no fluoride, whose gap may be several eV too narrow.", "r²SCAN+U can choose the wrong magnetic order, or give one to a crystal that really has none."], "caution": "Some of these results are doubtful; see the notes after them.", "structure": {"cell": {"a": 8.978, "b": 6.526, "c": 7.869, "beta": 116.07}, "sites": [["Mn", "4e", 0, 0.472, 0.25], ["In", "4a", 0, 0, 0], ["F", "4e", 0, 0.1211, 0.25], ["F", "8f", 0.0262, 0.3068, 0.9563], ["F", "8f", 0.2498, 0.4532, 0.3602]], "relaxed_in": "r²SCAN+U (U = 1.7 eV on Mn)", "starting_structure": "a calculated one from the Alexandria database"}, "values": {"anisotropy_constant_MJ_per_m3": 0.0056, "anisotropy_energy_meV_per_magnetic_atom": 0.0036, "easy_axis": "[1 0 0.32]", "hard_axis": "[0.16 0 1]", "direction_is_clear_of_the_known_error": false}, "ground_state": {"method": "r²SCAN+U", "program": "dft", "energy_above_hull_meV_per_atom": 39, "magnetic_order": "antiferromagnetic"}, "notes_on_the_results": {"notes": ["In the calculated order, spins are opposed in all of the Mn–Mn pairs at 3.95 Å and in all at 5.34 Å. The real crystal's pattern can be another.", "Spin–orbit coupling is added to the collinear state by second variation. In r²SCAN the spin moments within atomic spheres are Mn ±4.15, F3 ±0.03 μB. This calculation leaves out the U, so its moments and gap differ from the ground state's. Without spin–orbit coupling, and on a rough k-mesh, the gap is about 2.0 eV.", "The easiest direction comes out as [1 0 0.32]. Spins along b cost 0.0036 meV per magnetic atom more, and along [0.16 0 1], the hardest, 0.0857. The barrier between the first two is K = 0.0056 MJ/m³, to within about 0.0004 from the k-points and their smearing. K is less than semilocal functionals usually miss by in an insulator, so which direction is easier isn't settled.", "In meV per magnetic atom, the energy along b less that along [1 0 0.32] is made of −0.0031 from spin–orbit coupling in second variation and +0.0067 from the dipolar fields between the atoms (without a sample's shape). Half the change in each element's spin–orbit energy is Mn +0.0074, In +0.0009, F −0.0107. That splits what two elements cause together equally between them, and would add up to the first part if second order were exact.", "Orbital moments projected on orthogonalised (Löwdin) atomic orbitals are all under 0.002 μB.", "The elements' parts nearly cancel, so second variation may be far off a self-consistent result.", "The dipolar part is summed over the spin density of the run without spin–orbit coupling. It leaves out each atom's field on itself, taking an atom to be all the points that lie nearest to it. With touching spheres as the atoms, it would be −0.0081 meV per magnetic atom, in place of +0.0067.", "In its projected form, r²SCAN sees the spin density only along the direction that is being tested, so a tilt of the spins away from that direction has no exchange field.", "The finest k-mesh has 384 points, with a smearing of 0.05 eV. The directions are compared by their free energies at that smearing. The PAW data and the cutoff, of 627 eV, are the defaults of the DFT code."]}, "run_times": {"this_property": ["r²SCAN single point (14 atoms, 48 k-points, spin-polarised): 53 s on 4 vCPUs (Intel Xeon).", "NumPy and SciPy, dipolar sum over the spin density: 26 s on 4 vCPUs (Intel Xeon).", "r²SCAN single point with force-theorem magnetic anisotropy, continued from the converged state (14 atoms, 48 k-points, 384-point k-mesh for the non-self-consistent bands, spin-polarised): 7.6 min on 4 vCPUs (Intel Xeon).", "Together these used 36 vCPU-minutes."]}}